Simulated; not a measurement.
{"formula": "LaNiSb2", "space_group": "I4/mmm", "property": "Mössbauer parameters", "of": {"nucleus": "121Sb"}, "method": {"name": "r²SCAN", "program": "dft", "known_error": "In our tests its isomer shifts missed 16 measured ones by 0.5 mm/s on average, and its quadrupole couplings missed 83 measured ones of various elements, three of them Sb's, by 10% in the median."}, "notes": ["The parameters are for atoms at rest. Velocities are for the γ ray of 37.13 keV. The coupling is eQVzz, for the ground level's tabulated quadrupole moment Q of −543 mb (Stone, IAEA, INDC(NDS)-0833, 2021). A site's number counts its element's sites in the structure's order.", "The isomer shift is against InSb, from the density at the nucleus by a straight line that is fitted to the measured shifts of 16 sites. In our tests that line put InSb itself at +0.47 mm/s, and not at zero. How well it ranks similar crystals hasn't been tested.", "Spin–orbit coupling is left out, which can move the gradients at and beside Sb. In our tests it moved some heavy elements' by next to nothing, and Bi's in Bi₂Se₃ by over half."], "caution": "The crystal's structure or ground state is in some doubt; see the notes after the results.", "values": {"sites": {"Sb1": {"isomer_shift_mm_per_s": -1.19, "quadrupole_coupling_mm_per_s": 17.77, "Vzz_1e21_V_per_m2": -40.5, "asymmetry": 0.33, "Vzz_axis": "along c"}, "Sb2": {"isomer_shift_mm_per_s": 1.55, "quadrupole_coupling_mm_per_s": -1.51, "Vzz_1e21_V_per_m2": 3.45, "asymmetry": 0, "Vzz_axis": "along c"}}, "mean_isomer_shift_mm_per_s": 0.18}, "structure": {"cell": {"a": 4.431, "c": 20.099}, "sites": [["La", "4e", 0, 0, 0.1284], ["Ni", "4d", 0, 0.5, 0.25], ["Sb", "4c", 0, 0.5, 0], ["Sb", "4e", 0, 0, 0.3117]], "relaxed_in": "r²SCAN", "starting_structure": "a calculated one from the Alexandria database"}, "ground_state": {"method": "r²SCAN", "program": "dft", "energy_above_hull_meV_per_atom": 54, "magnetic_order": "none"}, "notes_on_the_results": {"notes": ["By Löwdin's projections, Sb1's valence shell holds 1.68 s and 3.42 p electrons, of which the p orbital along the axis of Vzz holds 1.40 electrons, and the two across it 1.01 each on average; Sb2's valence shell holds 1.57 s and 3.74 p electrons, of which the p orbital along the axis of Vzz holds 1.24 electrons, and the two across it 1.25 each on average. These counts move charge from anions to cations, so they compare only between sites with like neighbours, and to about 0.03 electron. In our tests such counts followed large changes of a gradient, but not always those of about 10%. In a few test crystals an s electron was worth about −19 mm/s of shift, and a p electron +1.", "The remaining notes are on the crystal's structure and ground state.", "Another structure of this formula, one from the Materials Project in space group P4/nmm, lies 10 meV per atom below the crystal."]}, "run_times": {"this_property": ["r²SCAN single point with electric field gradients (8 atoms, 2,048 k-points): 19 s on 16 vCPUs (AMD EPYC).", "r²SCAN single point with electric field gradients (8 atoms, 1,125 k-points): 33 s on 4 vCPUs (AMD EPYC).", "r²SCAN single point (8 atoms, 512 k-points): 26 s on 4 vCPUs (AMD EPYC).", "Together these used 9.0 vCPU-minutes."]}}